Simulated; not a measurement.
{"formula": "Sr7Ca", "space_group": "Fm-3m", "property": "optical response and colour of a metal", "method": {"name": "r²SCAN", "program": "dft", "known_error": "In our tests on 21 metals, its reflectance near 633 nm missed the measured one by 4 percentage points in the median, but by 19 to 28 in copper, TiN and AuAl₂, and in an earlier test by 38 in VN."}, "notes": ["The spectrum is that of independent particles, without local fields or spin–orbit coupling. The free electrons' damping isn't calculated, but taken as 0.1 eV. The transitions between bands are smeared by 0.1 eV, and their lifetimes, which would smooth peaks and dips, are left out.", "A reflectance is a flat surface's at normal incidence, and the colour is that of its mirror reflection in daylight. They and ε are means over polarisations. The film is free-standing and has that mean ε, and the sunlight is AM1.5G. The sphere is far smaller than the wavelength, and a value for a range is a mean over photon energy.", "These are the figures of the magnetic order that is given, and can change much with that order. The plasma energy and colour can be far off if the moments are false.", "The lowest plasmon is taken as the first energy at which ε₁ rises through zero with an ε₂ under 2, or under 5 if that zero is sharp. The strongest peak of energy loss can lie far higher."], "caution": "The crystal's structure or ground state is in some doubt; see the notes after the results.", "values": {"lowest_plasmon_eV": 4.29, "interband_onset_eV": null, "width_of_clear_window_above_plasmon_eV": 0.16, "reflectance_percent": {"450 nm": 57, "550 nm": 74, "633 nm": 73, "650 nm": 72}, "permittivity_at_633_nm": {"ε1": -8.9, "ε2": 5.8}, "interband_ε2": {"0.5 eV": 43, "0.75 eV": 32, "1 eV": 21, "1.25 eV": 17, "1.5 eV": 12, "2 eV": 5.1, "3 eV": 2.3, "5 eV": 1.7}, "plasmonic_quality_−ε1/ε2_at_633_nm": 1.6, "colour_CIELAB": {"L*": 88, "a*": -5, "b*": 11, "C*": 12}, "sunlight_absorbed_by_an_opaque_piece_percent": 31, "daylight_through_a_10_nm_film_percent": 62, "absorption_of_a_small_sphere_in_water_um2_per_um3": {"400 to 700 nm": 76, "700 to 1350 nm": 7.7}, "mean_interband_ε2_from_800_to_2500_nm": 24}, "structure": {"cell": {"a": 12.096}, "sites": [["Sr", "4a", 0, 0, 0], ["Sr", "24d", 0, 0.25, 0.25], ["Ca", "4b", 0.5, 0.5, 0.5]], "relaxed_in": "r²SCAN", "starting_structure": "a calculated one from the Alexandria database"}, "ground_state": {"method": "r²SCAN", "program": "dft", "energy_above_hull_meV_per_atom": 14, "magnetic_order": "ferromagnetic"}, "notes_on_the_results": {"notes": ["With the transitions between bands, the lowest plasmon lies at 4.29 eV, where the mean ε₁ rises through zero and ε₂, with the free electrons' part, is 0.76.", "Up to 8 eV, the mean ε₂ of the transitions between bands has a local peak of 1.8 at 5.6 eV. It is already over 1 at 0.3 eV, the lowest energy that is looked at, so no onset is given. But it falls under 1 higher up. Counting only energies below 5 eV, it stays there longest from 3.80 eV, and that stretch ends at 4.45 eV. It stays under 1 from the plasmon up to 4.45 eV, which is a clear window of 0.16 eV.", "Between 0.5 and 5 eV, a small sphere of it in water absorbs with its most prominent peak at 2.62 eV, where its cross-section for each volume is 138 μm² per μm³ and ε is −3.5 + 2.0i. The sphere's plasmon needs ε₁ near −3.5 and a small ε₂.", "The remaining notes are on the crystal's structure and ground state.", "DFT often gives a metal weak moments that the real one lacks, so this one's may not be real."]}, "run_times": {"this_property": ["r²SCAN single point with independent-particle optics (8 atoms, 6×6×6 k-mesh, 197 bands, k·p interpolation between the k-points, spin-polarised): 2.5 min on 4 vCPUs (AMD EPYC)."]}}